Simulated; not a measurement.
{"formula": "Tl2HgNpI6", "space_group": "R3", "property": "magnetic ground state among collinear orders", "method": {"name": "r²SCAN+rVV10", "program": "dft", "known_error": "On compounds of Ce, Yb and the actinides in our tests, it told rightly whether a magnet has a net moment or is an antiferromagnet in 29 of 41, and gave moments to 30 of 43 that have no magnetic order."}, "notes": ["The moments are spins alone, and a site's is that within a sphere whose radius is about 0.4 of its atom's shortest bond.", "A label such as I1 counts that element's sites, in the structure's order.", "The values with spin–orbit coupling rest on a further run, with no atom moved and the spins started along c. All the others leave it out. A small change in an actinide's spin doesn't show that the coupling matters little.", "A partly filled 5f shell has several states in r²SCAN, and a calculation can end in one that is up to 0.1 eV per atom above the lowest, with another gap and another ranking of the magnetic orders.", "The moments on neptunium are the spins alone, without the orbital moment, which opposes the spin and is usually as large or larger. The real moments on neptunium, and their order, may be quite different, or they may vanish.", "r²SCAN puts the filled 5f levels of neptunium too high and the empty ones too low, so the real gap may be much wider than r²SCAN's, as it was by 1.5 to 2 eV in our tests of three dioxides."], "caution": "Some of these results are doubtful; see the notes after them.", "values": {"magnetic_order": "ferromagnetic", "kind_of_order_is_decided_in_this_method": false, "net_moment_μB_per_formula_unit": 3.0, "magnetisation_T": 0.075, "site_moments_μB": {"Np": 3.17, "I1": -0.04, "I2": -0.04}, "with_spin_orbit": {"sizes_of_spin_moments_μB": {"Np": 3.01}, "net_spin_moment_μB_per_formula_unit": 2.91}, "without_it_on_the_same_k_points": {"sizes_of_spin_moments_μB": {"Np": 3.17}, "net_spin_moment_μB_per_formula_unit": 3.0}, "list_of_orders": [{"order": "spins opposed in 2/3 of the Np–Np pairs at 8.15 Å and 1/3 at 9.37 Å", "energy_meV_per_magnetic_atom": -0.1}, {"order": "spins opposed in 2/3 of the Np–Np pairs at 8.15 Å and 2/3 at 9.37 Å", "energy_meV_per_magnetic_atom": 0.0}, {"order": "parallel spins", "energy_meV_per_magnetic_atom": 0}, {"order": "spins opposed in none of the Np–Np pairs at 8.15 Å and all at 9.37 Å", "energy_meV_per_magnetic_atom": 0.1}]}, "structure": {"cell": {"a": 8.145, "c": 24.327}, "sites": [["Tl", "3a", 0, 0, 0], ["Tl", "3a", 0, 0, 0.4746], ["Hg", "3a", 0, 0, 0.143], ["Np", "3a", 0, 0, 0.6448], ["I", "9b", 0.0356, 0.7164, 0.5736], ["I", "9b", 0.0665, 0.3468, 0.3833]], "relaxed_in": "r²SCAN+rVV10", "starting_structure": "a calculated one from the Alexandria database"}, "ground_state": {"method": "r²SCAN+rVV10", "program": "dft", "energy_above_hull_meV_per_atom": 123}, "notes_on_the_results": {"notes": ["By their coarse meshes of k-points, the list's energies can be several meV off.", "The crystal's relaxation moved far from the starting structure.", "The magnetic order is undecided, since the lowest states are too close to rank with confidence. One of them has opposed spins and no net moment, and the values are for another. The spins lie 8.1 Å or more apart and hardly couple, so they would be paramagnetic at all but the lowest temperatures.", "No state is clearly lower than this one, of those found from four collinear starts. The list's distances and energies, per Np, are from rougher runs with fewer k-points, on the structure relaxed from parallel spins. With the full k-points, and relaxed only where that promised a gain, the best other state lies 0.1 meV per Np lower. That is so slight that parallel spins are shown by convention. The gap depends on the order: in r²SCAN+rVV10 and on the same k-points, another state, with opposed spins and no net moment, has a gap that is 0.08 eV wider."]}}